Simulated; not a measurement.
{"formula": "MoCo8", "space_group": "I4/mmm", "property": "magnetic ground state among collinear orders", "method": {"name": "r²SCAN", "program": "dft", "known_error": "On metals of V to Ni other than oxides and halides in our tests, it told rightly whether a magnet has a net moment or is an antiferromagnet in 82 of 96, made strong magnets' net moments 14% too large on average, and gave moments to 13 of 22 that have no magnetic order. Its competing phases and elements may have used any of our builds. Put on one zero, their energies agreed within 0.13 meV per atom in nine of ten, but about one magnetic run in fifty ended in another state."}, "notes": ["The moments are spins alone, and a site's is that within a sphere whose radius is about 0.4 of its atom's shortest bond.", "A label such as Co1 counts that element's sites, in the structure's order.", "Moments that are too large can reverse the polarisation's sign, as they do in iron.", "r²SCAN puts the magnetic metals Cr, Fe and Co too low in energy beside many of their compounds, so one that has been made can seem unstable, most of all where that element is among its competing phases.", "In our tests r²SCAN made most magnetic metals' net moments too large, a few by over half. A weak moment can be several times too large, and even a large one may not be real."], "caution": "Some of these results are doubtful; see the notes after them.", "values": {"magnetic_order": "ferromagnetic", "kind_of_order_is_decided_in_this_method": true, "net_moment_μB_per_formula_unit": 13.17, "magnetisation_T": 1.51, "site_moments_μB": {"Mo": -0.22, "Co1": 1.74, "Co2": 1.83}, "spin_polarisation_at_fermi_level_percent": -7, "list_of_orders": [{"order": "parallel spins", "energy_meV_per_magnetic_atom": 0}, {"order": "spins opposed in none of the Co2–Co2 pairs at 2.44 Å, none of the Co1–Co1 pairs at 2.45 Å, none of the Co2–Co2 pairs at 2.48 Å and half of the Co1–Co2 pairs at 2.49 Å", "energy_meV_per_magnetic_atom": 88}, {"order": "spins opposed in none of the Co2–Co2 pairs at 2.44 Å, half of the Co1–Co1 pairs at 2.45 Å, half of the Co2–Co2 pairs at 2.48 Å and none of the Co1–Co2 pairs at 2.49 Å", "energy_meV_per_magnetic_atom": 113}, {"order": "spins opposed in all of the Co2–Co2 pairs at 2.44 Å, all of the Co1–Co1 pairs at 2.45 Å, half of the Co2–Co2 pairs at 2.48 Å and 3/4 of the Co1–Co2 pairs at 2.49 Å", "energy_meV_per_magnetic_atom": 166}]}, "structure": {"cell": {"a": 7.566, "c": 3.562}, "sites": [["Mo", "2a", 0, 0, 0], ["Co", "8h", 0.3289, 0.3289, 0], ["Co", "8i", 0.3388, 0, 0]], "relaxed_in": "r²SCAN", "starting_structure": "a calculated one from the Alexandria database"}, "ground_state": {"method": "r²SCAN", "program": "dft", "energy_above_hull_meV_per_atom": 143}, "notes_on_the_results": {"notes": ["By their coarse meshes of k-points, the list's energies can be several meV off.", "The polarisation is averaged over about 0.1 eV, and is negative since it favours the minority spin.", "This is the lowest state found from 11 collinear starts. The list's distances and energies, per Co, are from rougher runs with fewer k-points, on the structure relaxed from parallel spins. With the two compared states relaxed and with the full k-points, the best other state lies 79 meV per Co higher. The list leaves out further states, from +117 up."]}}